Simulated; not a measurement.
{"formula": "Fr2HCl", "space_group": "R-3m", "property": "electric field gradients and quadrupole couplings", "method": {"name": "r²SCAN+rVV10", "program": "dft", "known_error": "In our tests on 74 crystals, 83 quadrupole couplings of various elements lay typically 10% from the measured ones, and within 25% four times in five, though small ones can be far off."}, "notes": ["The gradients are for atoms at rest. Vzz is the tensor's principal value of largest size. A coupling is the size of eQVzz/h, for the isotope's tabulated quadrupole moment Q (Stone, IAEA, INDC(NDS)-0833, 2021).", "We haven't compared a gradient at Fr with measurement, so the known error doesn't cover it.", "Our tests had no ²H.", "The values leave out spin–orbit coupling.", "The remaining notes are on the crystal's structure and ground state.", "Nearly all the compounds of Fr from which the hull is built are copies of like elements' compounds, so a missing competing phase is likelier than usual.", "The gap in r²SCAN+rVV10 is typically 20 to 30% too narrow, by our tests."], "values": {"sites": {"Fr": {"Vzz_1e21_V_per_m2": -0.44, "asymmetry": 0.0}, "H": {"Vzz_1e21_V_per_m2": -0.013, "asymmetry": 0.0, "isotope": "2H", "quadrupole_coupling_size_MHz": 0.0009, "highest_NQR_line_MHz": 0.0007}, "Cl": {"Vzz_1e21_V_per_m2": 0.34, "asymmetry": 0.0, "Vzz_axis": "along c", "isotope": "35Cl", "quadrupole_coupling_size_MHz": 0.678, "highest_NQR_line_MHz": 0.339}}}, "structure": {"cell": {"a": 4.742, "c": 23.7}, "sites": [["Fr", "6c", 0, 0, 0.2589], ["H", "3a", 0, 0, 0], ["Cl", "3b", 0, 0, 0.5]], "relaxed_in": "r²SCAN+rVV10", "starting_structure": "a guess, made by putting other elements into another crystal's structure, with its cell estimated from like compounds, by learned potentials and a fit to DFT's volumes"}, "ground_state": {"method": "r²SCAN+rVV10", "program": "dft", "energy_above_hull_meV_per_atom": 30, "magnetic_order": "none"}, "notes_on_the_results": {"notes": ["By Löwdin's projections, Cl's p orbital along the axis of Vzz holds 1.93 electrons, and the two across it 1.94 each on average. These counts move charge from anions to cations, so they compare only between sites with like neighbours, and to about 0.03 electron. In our tests an imbalance of under 0.2 electron followed the gradient poorly."]}, "run_times": {"this_property": ["r²SCAN+rVV10 single point with electric field gradients (4 atoms, 256 k-points): 14 s on 4 vCPUs (Intel Xeon).", "r²SCAN+rVV10 single point (4 atoms, 256 k-points): 21 s on 4 vCPUs (Intel Xeon).", "Together these used 2.3 vCPU-minutes."]}}